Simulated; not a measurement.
{"formula": "ThCu2P2", "space_group": "P-3m1", "property": "refractive index and optical absorption", "method": {"name": "r²SCAN by independent particles, moved to HSE06's gap, without excitons, local fields, phonons or spin–orbit coupling", "program": "dft", "known_error": "In our tests on 54 crystals with direct gaps over 1.2 eV, it missed the refractive index measured below the gap by 3% on average, while Abbe numbers were about a quarter too high, and absorption near the edge was often only half the measured."}, "notes": ["The onsets share the error of HSE06's gap. In our tests on 80 compounds of Cu or Ag, HSE06 missed the measured gap by 0.35 eV on average, and was usually too narrow.", "The remaining notes are on the crystal's structure and ground state.", "A real form can lie above another if it is made at high pressure or temperature. DFT can also misrank two forms, as r²SCAN puts rutile above anatase, and hcp Co above bcc."], "caution": "The crystal's structure or ground state is in some doubt; see the notes after the results.", "values": {"refractive_index_at_long_wavelengths": 4.37, "electronic_permittivity": 19.1, "refractive_index_at_589_nm": 4.32, "refractive_index_at_589_nm_by_polarisation": {"across c": 4.52, "along c": 4.05}, "birefringence_at_long_wavelengths": 0.254, "birefringence_at_589_nm": 0.471, "abbe_number": null, "onset_of_direct_absorption_at_1_per_μm_eV": 1.0, "onset_above_band_gap_eV": 0.62, "onset_of_direct_absorption_at_10_per_μm_eV": 1.32, "direct_absorption_at_589_nm_per_μm": 50, "efficiency_of_an_ideal_solar_cell_0.5_μm_thick_by_direct_absorption_percent": 5.9}, "structure": {"cell": {"a": 4.008, "c": 6.491}, "sites": [["Th", "1a", 0, 0, 0], ["Cu", "2d", "1/3", "2/3", 0.3642], ["P", "2d", "1/3", "2/3", 0.7312]], "relaxed_in": "r²SCAN", "starting_structure": "a measured one from the Crystallography Open Database"}, "ground_state": {"method": "r²SCAN", "program": "dft", "energy_above_hull_meV_per_atom": 27, "magnetic_order": "none"}, "notes_on_the_results": {"notes": ["Every transition is moved up by 0.28 eV, which makes the least direct gap 0.98 eV, as in HSE06. The band gap in HSE06 is 0.38 eV, and without phonons nothing is absorbed between the two.", "The transition across r²SCAN's least direct gap, at L, is weak: its Kane energy 2|p|²/m is 0.51 eV, as a mean over polarisations (0.77 across c and 0.00 along c). The first transition at that point whose mean Kane energy is 1 eV or more lies 0.35 eV higher.", "Some polarisation reaches 1 per μm at 0.99 eV, and at 1.23 eV all of them do, a spread of 0.24 eV. By axis, it is first reached at 0.99 eV across c and 1.23 eV along c.", "Up to 8 eV, the mean ε₂, smoothed, has a peak of 21 at 1.9 eV.", "Light of 589 nm lies above the direct gap, so the index there is the real part of a complex one, which we haven't tested and which can change fast with the wavelength. The mean index doesn't rise from 656 nm to 486, where it is 4.84 and 3.76, so it has no Abbe number.", "Sunlight (AM1.5G) offers 67.1 mA/cm² above the band gap of 0.38 eV, of which a film 500 nm thick on a mirror, with no reflection at its front, absorbs 47.8 by direct transitions. With only the radiative loss of a perfect absorber with that gap, a film's efficiency would be 5.9%. With so indirect a gap a real film also absorbs with a phonon's help, as silicon does, and could be far more efficient.", "The remaining notes are on the crystal's structure and ground state.", "The crystal lies 27 meV per atom above another structure of this formula, one from Alexandria in space group Pnma.", "In r²SCAN, a gap as narrow as this crystal's is often half the real one, or less."]}, "run_times": {"this_property": ["HSE06 single point with band energies, 2 runs (5 atoms, 240 k-points): 13 s (bands at 1 k-point) and 16 s (bands at 6 k-points) on 16 vCPUs (AMD EPYC).", "r²SCAN single point with independent-particle optics, 2 runs (5 atoms, 450 k-points): 11 s (1 k-point for the optics, 20 empty bands) and 5.1 min (31 empty bands) on 4 vCPUs (AMD EPYC).", "Together these used 29 vCPU-minutes."]}}